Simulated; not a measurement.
{"formula": "C16H15CdClN2O2S", "space_group": "P-1", "property": "spin–orbit splittings at the band edges", "method": {"name": "r²SCAN with spin–orbit coupling", "program": "dft", "known_error": "In our tests on 11 semiconductors with no atom heavier than tellurium, r²SCAN's split-off energies were typically 5% under the measured ones (in Carrier and Wei, arXiv:cond-mat/0403409), while its gaps are usually too narrow, and its spin splittings have had only one test against measurement (Sakano et al., arXiv:1205.3005)."}, "notes": ["The bands, and so the gap, were made self-consistent with spin–orbit coupling, with no atom moved.", "The crystal has an inversion, which with time reversal keeps every level twofold, so no band's spins are split.", "Coordinates of k are in the reciprocal axes of the conventional cell.", "The remaining notes are on the crystal's structure and ground state.", "The gap in r²SCAN+rVV10 is typically 20 to 30% too narrow, by our tests."], "values": {"r²SCAN_gap_without_the_coupling_eV": 1.93, "r²SCAN_gap_with_the_coupling_eV": 1.93, "valence_top_at": "zone-boundary point k = (0.5, 0, 0.5)", "conduction_bottom_at": "zone-boundary point k = (0, 0.5, 0.5)", "valence_spin_splitting_meV": 0, "valence_spin_splitting_coefficient_α_eV_Å": 0, "conduction_spin_splitting_meV": 0, "conduction_spin_splitting_coefficient_α_eV_Å": 0}, "structure": {"cell": {"a": 9.041, "b": 9.139, "c": 10.596, "alpha": 72.44, "beta": 78.63, "gamma": 83.79}, "sites": [["N", "2i", 0.143, 0.1251, 0.4588], ["N", "2i", 0.2141, 0.0309, 0.0307], ["H", "2i", 0.0141, 0.7173, 0.3321], ["H", "2i", 0.0375, 0.2197, 0.1371], ["H", "2i", 0.1351, 0.5784, -0.0282], ["H", "2i", 0.1786, 0.3979, 0.2128], ["H", "2i", 0.1634, 0.0827, 0.774], ["H", "2i", 0.1736, 0.4927, 0.3365], ["H", "2i", 0.2176, 0.0239, 0.1292], ["H", "2i", 0.3108, 0.5358, 0.188], ["H", "2i", 0.2666, 0.3158, 0.5892], ["H", "2i", 0.3154, 0.9308, 0.8824], ["H", "2i", 0.3795, 0.4787, 0.5145], ["H", "2i", 0.3177, 0.4581, 0.7321], ["H", "2i", 0.3297, 0.4591, 0.9625], ["H", "2i", 0.3964, 0.3284, 0.4361], ["H", "2i", 0.4999, 0.2725, 0.0953], ["Cd", "2i", 0.3243, 0.9387, 0.4573], ["C", "2i", -0.0018, 0.27, 0.7706], ["C", "2i", 0.027, 0.1921, 0.4416], ["C", "2i", 0.0269, 0.2343, 0.0336], ["C", "2i", 0.0714, 0.6524, 0.0284], ["C", "2i", 0.0871, 0.6312, 0.1615], ["C", "2i", 0.0983, 0.1563, 0.8306], ["C", "2i", 0.1138, 0.1395, 0.9627], ["C", "2i", 0.1929, 0.5079, 0.2285], ["C", "2i", 0.3097, 0.9323, 0.9852], ["C", "2i", 0.3761, 0.3551, 0.5315], ["C", "2i", 0.3965, 0.3784, 0.7872], ["C", "2i", 0.4014, 0.3777, 0.9194], ["C", "2i", 0.4064, 0.829, 0.0644], ["C", "2i", 0.4053, 0.8278, 0.2001], ["C", "2i", 0.4901, 0.2786, 0.7287], ["C", "2i", 0.4965, 0.2752, 0.993], ["O", "2i", 0.3142, 0.9189, 0.2552], ["O", "2i", 0.4949, 0.2731, 0.6006], ["S", "2i", 0.1311, 0.7088, 0.5833], ["Cl", "2i", 0.44, 0.8855, 0.6659]], "relaxed_in": "r²SCAN+rVV10", "starting_structure": "a measured one from the Crystallography Open Database"}, "ground_state": {"method": "r²SCAN+rVV10", "program": "dft", "energy_above_hull_meV_per_atom": 221, "magnetic_order": "none"}, "notes_on_the_results": {"notes": ["Without the coupling, neither edge is a threefold level that lies clear of the other bands, so no split-off energy is given.", "The remaining notes are on the crystal's structure and ground state.", "Its volume ends 6% smaller and its cell's b ends 6% shorter than in the measured structure from which it began. The calculation leaves out thermal and zero-point expansion."]}, "run_times": {"this_property": ["r²SCAN single point, 2 runs (76 atoms): 14 s (18 k-points) and 32 s (48 k-points) on 16 vCPUs (AMD EPYC).", "r²SCAN single point with band energies, 3 runs (76 atoms, 18 k-points): from 26 s (bands at 30 k-points) to 53 s (bands at 94 k-points) on 16 vCPUs (AMD EPYC), summing to 2.1 min.", "r²SCAN+SOC single point with band energies (76 atoms, 18 k-points, with a search for the band edges over many further k-points): 51 s on 16 vCPUs (AMD EPYC).", "Together these used 59 vCPU-minutes."]}}